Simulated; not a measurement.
{"material": "amorphous SiO₂/largely crystalline HfO₂ with an oxide layer of 75% Ta and 25% In", "family": "dipole layers between amorphous silica and largely crystalline hafnia", "design": {"dopant": "In", "codopant": "Ta", "share": 75}, "added_cations_1e14_per_cm2": {"In": 1.81, "Ta": 5.44}, "method": "Learned potentials made this structure. NEP89 quenched the two films, and PET-MAD relaxed them, and then, with every mass set to 25 u, melted the middle of the stack at 5000 K, held it at 3200 K for 4.5 ps, cooled it to 1400 K in 9 ps and then to 100 K, and relaxed it. r²SCAN at 500 eV (PAW, Γ point, dipole correction) then relaxed it for up to 12 steps, towards 0.12 eV/Å. Atoms tagged 0 stayed where the potentials put them, and those tagged 2 moved as one body. The undoped stacks' and crystalline oxides' values were calculated beforehand in the DFT code, with the same PAW files. A threshold shift is the vacuum step of a blank, which is the same stack with a layer of HfO₂, less this stack's.", "check_against_measurements": "This method missed its check: for six elements, differences between mean shifts were 0.32 V off, where 0.25 was allowed and predicting no change gives 0.44. That supports a large change's direction, and not its size. The other quantities are unchecked. No measured shift was compared for In.", "limits": "There is no silicon channel, gate metal or fixed charge, and the layer was put at the interface by hand. The potentials have no explicit long-range electrostatics. PET-MAD's energies favour large dipoles more than r²SCAN's do, so it probably exaggerates differences between layers. The slab's free faces can set its gap. The melt's height is fixed by an assumed volume for each oxide, which the added thickness mostly repeats.", "note": "This is one small glass. Its step scatters from glass to glass by 0.6 to 1.2 V, depending on the layer, so only the mean of many is a prediction. A state's shares are as the DFT code divides it among the atoms, and another division would give other shares.", "zero_of_the_shifts": "The blank only adds HfO₂ to HfO₂, which should shift nothing, yet its vacuum step lies 0.26 ± 0.05 V from that of the stack with no layer, for an unknown cause. So the zero of these shifts is unsure by about that much, and those from the blank were mostly more negative than the measured ones. This layer's mean shift is negative from the blank and positive from the stack with no layer, so the calculation doesn't show which way it moves a threshold.", "threshold_shift_of_all_cells_V": {"mean": -0.148, "standard_error": 0.063, "cells": 125, "mean_from_the_stack_with_no_layer": 0.108}, "r2SCAN": {"vacuum_step_hafnia_less_silica_eV": -0.619, "slab_gap_eV": 2.946, "highest_filled_state_shares": {"O": 0.96, "Si": 0.0, "Hf": 0.04, "Ta": 0.0, "In": 0.0}, "lowest_empty_state_shares": {"O": 0.47, "Si": 0.02, "Hf": 0.04, "Ta": 0.12, "In": 0.34}, "threshold_shift_V": -0.72, "largest_force_left_eV_per_angstrom": 0.083, "dopants": {"In": {"effective_coordination_number": 3.97, "oxygen_bond_angstrom": 2.074, "share_of_its_oxygens_on_Si": 0.38, "share_of_its_oxygens_on_Hf": 0.62}, "Ta": {"effective_coordination_number": 5.04, "oxygen_bond_angstrom": 1.94, "share_of_its_oxygens_on_Si": 0.15, "share_of_its_oxygens_on_Hf": 0.73}}, "Si_O_Si_bridges": 43, "oxygens_on_one_Si": 11, "O_O_bonds": 0}, "structure_from_the_learned_potentials": {"cell_angstrom": [10.5, 10.5, 30.0], "elements": "O Si O O O O Si O O O Si O O O Si O O Si O Si O Si O O O Si O Si Si O Si Si O O O O Si O O O O O Si O O O O O Si Si Si Si O O O O O O O O Si O O Si Si Si O O Si O Si O Hf O O O Hf Hf Hf O O O Hf Hf O O O Hf Hf O O Hf O O O O Hf O O Hf Hf Hf O O O O O O Hf O Hf O O O O O Hf O Hf Hf O Hf O Hf O O O O O O Hf O Hf O O O O O Hf Hf O O O O Ta O O Ta O O O O O Ta O Ta O O O O O O O O In In O O Ta Ta", "tags": "10101111011001011011101010001011110111000010000100101010010000010110110022222221112212211212111112211222112221112121212121212121221122121211121111111111111111111111111111", "positions_angstrom": [[4.738, 9.378, 12.346], [9.276, 6.598, 8.973], [1.32, 9.915, 10.328], [2.996, 5.014, 5.256], [7.843, 1.335, 11.439], [8.976, 8.076, 12.558], [1.066, 5.64, 13.947], [10.152, 10.233, 12.495], [1.563, 6.036, 6.986], [8.95, 6.354, 10.536], [10.459, 0.054, 10.942], [9.256, 2.443, 7.54], [2.486, 1.594, 8.98], [7.288, 9.759, 13.139], [8.118, 1.306, 7.429], [9.181, 10.167, 10.006], [4.788, 7.275, 14.45], [5.619, 5.34, 8.527], [3.339, 0.814, 11.262], [2.653, 0.275, 9.92], [2.61, 1.659, 19.915], [3.418, 9.474, 7.51], [2.55, 2.528, 13.398], [8.483, 7.932, 8.454], [5.288, 4.847, 12.761], [4.455, 5.193, 5.958], [5.246, 6.572, 5.596], [1.819, 4.564, 6.323], [6.287, 9.105, 11.973], [4.248, 5.209, 7.616], [4.001, 0.306, 12.616], [0.203, 3.177, 10.385], [2.445, 5.132, 13.229], [9.153, 3.588, 10.811], [0.328, 7.123, 8.919], [3.728, 3.614, 11.279], [9.074, 9.454, 13.494], [1.211, 3.864, 11.4], [0.644, 3.569, 8.827], [4.739, 2.2, 7.673], [10.146, 8.079, 6.545], [4.772, 8.794, 6.934], [9.163, 6.544, 12.136], [6.522, 4.073, 8.007], [7.016, 1.912, 6.395], [3.622, 9.763, 9.112], [6.17, 6.789, 8.054], [6.631, 9.738, 10.528], [5.922, 2.996, 6.916], [5.887, 7.631, 6.681], [7.723, 0.366, 10.133], [8.675, 8.676, 7.029], [2.91, 10.351, 13.753], [8.685, 10.321, 7.077], [0.243, 1.616, 10.706], [0.257, 4.085, 6.22], [2.465, 3.141, 6.844], [0.042, 5.978, 12.731], [2.119, 8.528, 7.363], [7.323, 1.287, 8.844], [10.026, 3.853, 7.673], [3.101, 0.407, 6.777], [5.366, 3.873, 5.656], [5.176, 4.268, 11.229], [0.922, 7.451, 7.426], [7.891, 2.968, 11.624], [6.489, 3.405, 10.944], [9.201, 5.213, 8.074], [2.504, 3.743, 12.353], [5.247, 5.406, 10.085], [3.167, 1.871, 7.524], [7.318, 8.254, 6.191], [9.747, 2.549, 23.215], [8.392, 9.552, 24.675], [3.141, 6.048, 24.685], [8.391, 6.048, 24.677], [9.759, 6.047, 23.208], [7.09, 4.296, 24.314], [9.759, 9.55, 23.206], [9.829, 6.181, 20.87], [1.605, 4.224, 18.522], [9.654, 0.774, 19.352], [1.845, 7.798, 24.315], [7.096, 7.799, 24.306], [8.745, 0.469, 14.47], [8.333, 0.812, 22.725], [5.942, 2.551, 24.743], [6.954, 1.341, 13.928], [5.456, 7.866, 20.586], [3.083, 4.291, 22.734], [9.659, 8.81, 14.923], [1.837, 0.8, 24.322], [7.199, 4.988, 19.94], [6.417, 0.199, 19.26], [0.742, 0.885, 15.197], [10.184, 9.499, 21.135], [0.553, 7.85, 20.236], [0.689, 2.549, 24.744], [5.612, 4.296, 22.93], [8.303, 9.856, 19.148], [0.404, 4.504, 20.327], [4.507, 6.049, 23.212], [0.363, 4.296, 22.932], [5.951, 6.054, 24.735], [9.465, 6.355, 16.926], [0.085, 2.659, 21.045], [3.096, 7.801, 22.731], [5.611, 0.803, 22.93], [4.495, 2.55, 23.222], [5.064, 2.492, 21.107], [0.668, 0.766, 20.563], [9.575, 4.59, 18.843], [5.952, 9.547, 24.736], [9.533, 8.085, 18.953], [5.622, 7.8, 22.918], [3.834, 6.151, 16.926], [7.09, 0.802, 24.314], [2.276, 8.684, 16.366], [4.506, 9.55, 23.214], [2.534, 1.587, 15.141], [3.133, 2.552, 24.703], [8.358, 6.306, 18.917], [8.334, 4.29, 22.726], [5.54, 4.338, 20.553], [0.7, 6.052, 24.739], [1.606, 9.571, 19.499], [3.141, 9.552, 24.686], [1.856, 6.079, 20.404], [0.363, 0.803, 22.931], [3.082, 0.812, 22.736], [0.222, 7.839, 16.364], [1.786, 1.364, 17.566], [1.838, 4.296, 24.321], [8.384, 2.551, 24.694], [6.341, 1.376, 15.752], [0.374, 7.799, 22.922], [4.75, 1.965, 18.335], [8.347, 7.801, 22.721], [4.545, 0.818, 20.153], [5.642, 0.244, 17.219], [1.352, 7.116, 18.164], [0.699, 9.546, 24.738], [7.244, 8.06, 19.86], [4.069, 7.428, 19.197], [9.642, 0.586, 16.185], [5.598, 8.776, 16.634], [3.101, 3.152, 16.367], [6.263, 6.234, 13.453], [6.672, 6.441, 17.811], [9.472, 2.342, 16.678], [7.753, 3.026, 13.234], [4.039, 4.421, 19.116], [6.314, 7.511, 12.053], [3.033, 2.831, 18.187], [4.854, 6.06, 21.18], [5.507, 6.934, 16.473], [8.037, 10.239, 17.226], [7.971, 5.696, 12.862], [3.733, 0.342, 16.241], [6.725, 6.01, 15.27], [1.399, 7.073, 14.71], [0.198, 9.739, 17.208], [5.128, 1.311, 13.146], [0.537, 4.586, 15.034], [3.1, 8.419, 14.489], [10.171, 4.305, 16.847], [3.998, 10.016, 18.56], [4.627, 9.558, 21.131], [2.319, 10.04, 17.701], [2.892, 6.106, 18.676]]}, "structure_after_r2SCAN": {"cell_angstrom": [10.5, 10.5, 30.0], "elements": "O Si O O O O Si O O O Si O O O Si O O Si O Si O Si O O O Si O Si Si O Si Si O O O O Si O O O O O Si O O O O O Si Si Si Si O O O O O O O O Si O O Si Si Si O O Si O Si O Hf O O O Hf Hf Hf O O O Hf Hf O O O Hf Hf O O Hf O O O O Hf O O Hf Hf Hf O O O O O O Hf O Hf O O O O O Hf O Hf Hf O Hf O Hf O O O O O O Hf O Hf O O O O O Hf Hf O O O O Ta O O Ta O O O O O Ta O Ta O O O O O O O O In In O O Ta Ta", "tags": "10101111011001011011101010001011110111000010000100101010010000010110110022222221112212211212111112211222112221112121212121212121221122121211121111111111111111111111111111", "positions_angstrom": [[4.819, 9.447, 12.38], [9.276, 6.598, 8.973], [1.372, 9.95, 10.358], [2.996, 5.014, 5.256], [7.907, 1.403, 11.429], [9.014, 8.184, 12.556], [1.226, 5.867, 13.866], [10.229, 10.296, 12.476], [1.563, 6.036, 6.986], [8.971, 6.406, 10.547], [10.516, 0.118, 10.936], [9.256, 2.443, 7.54], [2.486, 1.594, 8.98], [7.358, 9.842, 13.172], [8.118, 1.306, 7.429], [9.242, 10.245, 9.982], [4.975, 7.417, 14.426], [5.619, 5.34, 8.527], [3.446, 0.864, 11.225], [2.698, 0.297, 9.931], [2.937, 1.888, 19.675], [3.418, 9.474, 7.51], [2.729, 2.742, 13.353], [8.483, 7.932, 8.454], [5.39, 4.892, 12.764], [4.455, 5.193, 5.958], [5.246, 6.572, 5.596], [1.819, 4.564, 6.323], [6.373, 9.149, 12.018], [4.248, 5.209, 7.616], [4.103, 0.403, 12.598], [0.256, 3.23, 10.394], [2.571, 5.354, 13.084], [9.204, 3.648, 10.755], [0.328, 7.123, 8.919], [3.786, 3.739, 11.195], [9.164, 9.554, 13.504], [1.253, 3.958, 11.392], [0.644, 3.569, 8.827], [4.739, 2.2, 7.673], [10.146, 8.079, 6.545], [4.772, 8.794, 6.934], [9.238, 6.658, 12.134], [6.522, 4.073, 8.007], [7.016, 1.912, 6.395], [3.622, 9.763, 9.112], [6.17, 6.789, 8.054], [6.699, 9.78, 10.564], [5.922, 2.996, 6.916], [5.887, 7.631, 6.681], [7.772, 0.409, 10.145], [8.675, 8.676, 7.029], [3.001, 10.506, 13.733], [8.685, 10.321, 7.077], [0.314, 1.678, 10.736], [0.257, 4.085, 6.22], [2.465, 3.141, 6.844], [0.171, 6.186, 12.672], [2.119, 8.528, 7.363], [7.323, 1.287, 8.844], [10.026, 3.853, 7.673], [3.101, 0.407, 6.777], [5.366, 3.873, 5.656], [5.255, 4.343, 11.232], [0.922, 7.451, 7.426], [7.954, 3.043, 11.58], [6.542, 3.452, 10.913], [9.201, 5.213, 8.074], [2.591, 3.92, 12.289], [5.33, 5.48, 10.089], [3.167, 1.871, 7.524], [7.318, 8.254, 6.191], [10.098, 2.868, 22.982], [8.743, 9.871, 24.443], [3.492, 6.367, 24.453], [8.743, 6.367, 24.444], [10.111, 6.366, 22.976], [7.441, 4.615, 24.082], [10.111, 9.868, 22.974], [10.153, 6.504, 20.627], [2.07, 4.477, 18.528], [10.025, 1.122, 19.099], [2.196, 8.117, 24.083], [7.448, 8.118, 24.074], [8.881, 0.593, 14.403], [8.684, 1.131, 22.492], [6.293, 2.869, 24.511], [7.085, 1.459, 13.876], [5.822, 8.172, 20.34], [3.435, 4.61, 22.502], [9.811, 8.947, 14.91], [2.188, 1.119, 24.09], [7.661, 5.152, 19.798], [6.774, 0.417, 19.211], [0.903, 1.269, 15.063], [10.388, 9.796, 20.847], [0.893, 8.127, 20.021], [1.04, 2.868, 24.512], [5.964, 4.615, 22.698], [8.69, 10.136, 19.09], [0.768, 4.795, 20.156], [4.858, 6.368, 22.98], [0.715, 4.615, 22.7], [6.303, 6.373, 24.502], [9.607, 6.57, 16.794], [0.442, 2.954, 20.844], [3.447, 8.12, 22.498], [5.962, 1.122, 22.698], [4.846, 2.869, 22.989], [5.36, 2.815, 20.903], [0.991, 1.07, 20.338], [9.98, 4.85, 18.661], [6.304, 9.866, 24.504], [9.91, 8.376, 18.616], [5.973, 8.119, 22.686], [4.012, 6.361, 16.785], [7.441, 1.12, 24.081], [2.529, 8.903, 16.321], [4.858, 9.869, 22.982], [2.776, 1.821, 15.092], [3.484, 2.87, 24.471], [8.685, 6.562, 18.78], [8.685, 4.608, 22.494], [5.954, 4.629, 20.374], [1.051, 6.371, 24.507], [1.944, 9.832, 19.344], [3.492, 9.87, 24.454], [2.22, 6.417, 20.313], [0.714, 1.122, 22.699], [3.433, 1.131, 22.503], [0.408, 8.116, 16.42], [2.143, 1.665, 17.317], [2.19, 4.615, 24.089], [8.735, 2.869, 24.462], [6.578, 1.625, 15.696], [0.725, 8.118, 22.689], [5.141, 2.204, 18.206], [8.698, 8.12, 22.489], [4.894, 1.092, 20.022], [6.02, 0.419, 17.152], [1.62, 7.284, 18.065], [1.05, 9.865, 24.505], [7.672, 8.312, 19.732], [4.432, 7.708, 18.957], [9.864, 0.851, 16.062], [5.922, 8.978, 16.501], [3.505, 3.407, 16.216], [6.367, 6.29, 13.473], [6.874, 6.665, 17.828], [9.513, 2.592, 16.52], [7.87, 3.145, 13.183], [4.487, 4.709, 18.909], [6.409, 7.556, 12.057], [3.451, 3.109, 18.037], [5.256, 6.369, 20.94], [5.726, 7.131, 16.46], [8.298, 10.463, 17.162], [8.1, 5.785, 12.906], [4.035, 0.529, 16.107], [6.872, 6.105, 15.289], [1.571, 7.267, 14.67], [0.516, 10.086, 17.053], [5.238, 1.405, 13.112], [0.735, 4.754, 14.91], [3.28, 8.552, 14.437], [10.186, 4.527, 16.609], [4.367, 10.28, 18.435], [4.941, 9.814, 20.93], [2.686, 10.334, 17.548], [3.23, 6.33, 18.592]]}, "run_times": ["melt and quench of 2 cells with the learned potential PET-MAD, 64 runs (170 atoms): 2,376 to 5,275 s each on 4 vCPUs (AMD EPYC, Intel Xeon).", "r²SCAN relaxation, 128 runs (170 atoms): 103 to 959 s each on 16 vCPUs (AMD EPYC, Intel Xeon).", "HSE06 single point, 4 runs (170 atoms): 453 to 756 s each on 16 vCPUs (AMD EPYC, Intel Xeon)."]}